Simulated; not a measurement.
{"formula": "C10H16N4Se3", "space_group": "P2_1", "property": "relaxed structure and formation energy", "method": {"name": "r²SCAN+rVV10", "program": "dft", "known_error": "On molecular and organic crystals with hydrogen in our tests, none with a Hubbard U, it put 14 formation energies 0.1 eV per atom below their measured enthalpies, and made volumes 5% too small, on average. Its competing phases and elements may have used any of our builds. Put on one zero, their energies agreed within 0.13 meV per atom in nine of ten, but about one magnetic run in fifty ended in another state."}, "notes": ["The hull is built from a list of measured and predicted phases of these elements, in the same method. Most of those were relaxed by a learned potential and then loosely by DFT, which in a few left the potential's cell as it was.", "The formation energy leaves out zero-point energy, which matters with so much hydrogen.", "The cohesive energy is relative to free atoms, and not to free molecules.", "An organic compound can lie far above the hull and still keep, since its bonds change only over high barriers.", "The groups are judged by their atoms' distances, and leave out bonds to metals.", "A label such as C1 counts that element's sites, in the structure's order.", "The formation energy is relative to graphite, H₂ molecules, N₂ molecules and trigonal Se.", "Our list of phases has no other structure of this formula, so none was compared.", "In a crystal of molecules, the gap in r²SCAN+rVV10 was typically 35 to 45% narrower than by G₀W₀ in our tests."], "values": {"formation_energy_eV_per_atom": -0.046, "energy_above_hull_meV_per_atom": 181, "cohesive_energy_eV_per_atom": 4.34, "band_gap_eV": 2.45, "gap_is_direct": false, "least_direct_gap_eV": 2.53, "density_g_per_cm3": 2.1, "volume_Å3_per_atom": 10.28, "magnetic_order": "none", "covalent_groups_of_non_metals_per_formula_unit": {"C10H16N4Se3": 1}, "dimensions_of_bonding": 0, "is_polar": true, "nearest_neighbours_Å": {"C–H": 1.09, "C–N": 1.3, "C–Se": 1.84}, "neighbours": {"C1 and C9": "3 H at 1.09 Å and 1 C at 1.52 Å", "C2": "2 H at 1.09 Å (109° apart) and 2 C at 1.52 Å (C–C–C 111°)", "C3, C7 and C8": "2 N at 1.30 to 1.42 Å (111 to 125° apart) and 1 Se at 1.84 to 1.85 Å", "C4, C5, C6 and C10": "2 H at 1.09 to 1.10 Å (108 to 109° apart), 1 N at 1.45 to 1.47 Å and 1 C at 1.52 Å (N–C–C 109 to 112°)", "H1, H2, H3, H4, H5, H6, H7, H8, H9, H10, H11, H12, H13, H14, H15 and H16": "1 C at 1.09 to 1.10 Å", "N1 and N3": "3 C at 1.34 to 1.47 Å", "N2 and N4": "2 C at 1.30 to 1.45 Å (125° apart) and 1 Se at 2.04 Å", "Se1": "1 C at 1.85 Å and 2 N at 2.04 Å", "Se2 and Se3": "1 C at 1.84 to 1.85 Å"}, "lowest_mixture_of_other_formulas": [{"formula": "NH3", "space_group": "P2_13", "share_of_atoms": 0.339, "formation_energy_eV_per_atom": -0.365, "structure_is_from": "the Materials Project"}, {"formula": "C", "share_of_atoms": 0.282}, {"formula": "(NH4)2Se5", "space_group": "P2_1/c", "share_of_atoms": 0.273, "formation_energy_eV_per_atom": -0.278, "structure_is_by_analogy": true}, {"formula": "CH4", "space_group": "I-43m", "share_of_atoms": 0.106, "formation_energy_eV_per_atom": -0.258, "structure_is_from": "the Materials Project"}], "energy_above_that_mixture_meV_per_atom": 181}, "structure": {"cell": {"a": 5.15, "b": 10.486, "c": 12.758, "beta": 100.01}, "sites": [["C", "2a", 0.0009, 0, 0.1088], ["C", "2a", 0.0719, 0.7803, 0.6324], ["C", "2a", 0.0761, 0.9992, 0.749], ["C", "2a", 0.1405, 0.9038, 0.582], ["C", "2a", 0.1515, 0.3002, 0.3061], ["C", "2a", 0.1793, 0.5614, 0.9844], ["C", "2a", 0.1958, 0.4196, 0.1372], ["C", "2a", 0.3639, 0.1083, 0.6573], ["C", "2a", 0.3669, 0.4101, 0.6818], ["C", "2a", 0.4907, 0.8057, 0.2479], ["H", "2a", 0.0198, 0.3965, 0.8947], ["H", "2a", 0.0235, 0.438, 0.4775], ["H", "2a", 0.0081, 0.7105, 0.5698], ["H", "2a", 0.0512, 0.5338, 0.8167], ["H", "2a", 0.1599, 0.6653, 0.9797], ["H", "2a", 0.1852, 0.2174, 0.2587], ["H", "2a", 0.1588, 0.4138, 0.689], ["H", "2a", 0.2059, 0.0255, 0.1079], ["H", "2a", 0.2451, 0.7434, 0.6857], ["H", "2a", 0.292, 0.7922, 0.2654], ["H", "2a", 0.3132, 0.8949, 0.5439], ["H", "2a", 0.3349, 0.3218, 0.3602], ["H", "2a", 0.3816, 0.393, 0.5988], ["H", "2a", 0.3854, 0.5363, 0.9842], ["H", "2a", 0.4733, 0.8305, 0.1636], ["H", "2a", 0.4564, 0.5028, 0.7046], ["N", "2a", 0.089, 0.4074, 0.2318], ["N", "2a", 0.1116, 0.523, 0.0853], ["N", "2a", 0.1977, 1.0022, 0.6648], ["N", "2a", 0.3699, 0.1851, 0.7381], ["Se", "2a", 0.1465, 0.1294, 0.8475], ["Se", "2a", 0.4248, 0.3001, 0.0986], ["Se", "2a", 0.4553, 0.6255, 0.4546]], "relaxed_in": "r²SCAN+rVV10", "before_relaxation": {"source": "a measured one from the Crystallography Open Database", "space_group": "P2_1", "cell": {"a": 5.322, "b": 10.531, "c": 12.939, "beta": 99.2}, "sites": [["C", "2a", 0.009, 0, 0.0999], ["C", "2a", 0.0698, 0.7785, 0.6328], ["C", "2a", 0.0747, 0.9978, 0.7456], ["C", "2a", 0.1409, 0.902, 0.5826], ["C", "2a", 0.1484, 0.2985, 0.3081], ["C", "2a", 0.1708, 0.5595, 0.9885], ["C", "2a", 0.192, 0.4219, 0.139], ["C", "2a", 0.3627, 0.1098, 0.655], ["C", "2a", 0.381, 0.4079, 0.6885], ["C", "2a", 0.4889, 0.8027, 0.2514], ["H", "2a", 0.002, 0.3979, 0.9069], ["H", "2a", 0.0143, 0.4315, 0.4768], ["H", "2a", 0.0156, 0.7087, 0.5722], ["H", "2a", 0.044, 0.5288, 0.8263], ["H", "2a", 0.1594, 0.6616, 0.981], ["H", "2a", 0.1768, 0.2138, 0.2644], ["H", "2a", 0.1992, 0.4241, 0.7128], ["H", "2a", 0.201, 0.0306, 0.0964], ["H", "2a", 0.2327, 0.7445, 0.6862], ["H", "2a", 0.3065, 0.7887, 0.2761], ["H", "2a", 0.3093, 0.8871, 0.5474], ["H", "2a", 0.3194, 0.319, 0.3625], ["H", "2a", 0.353, 0.3847, 0.6061], ["H", "2a", 0.3625, 0.5288, 0.9843], ["H", "2a", 0.4605, 0.8281, 0.1694], ["H", "2a", 0.496, 0.4927, 0.702], ["N", "2a", 0.0882, 0.4078, 0.2343], ["N", "2a", 0.1073, 0.5235, 0.0884], ["N", "2a", 0.1908, 0.9998, 0.6626], ["N", "2a", 0.3695, 0.1818, 0.7356], ["Se", "2a", 0.1466, 0.1273, 0.8435], ["Se", "2a", 0.4214, 0.3065, 0.1029], ["Se", "2a", 0.4645, 0.6197, 0.4552]]}}, "measured": ["Measured at an unlisted temperature: a = 5.322 Å, b = 10.531 Å, c = 12.939 Å and β = 99.20° (Billing et al., Acta Crystallographica C, 1993; COD 2001686). The relaxed volume is 5.2% smaller. In the measured cell, the relaxed fractional coordinates put every atom but H within 0.13 Å of its measured place, and every H within 0.37 Å. A measured place of H is often rough, above all where it was found with X-rays, which hardly see H and put it too near the atom that it is bonded to."], "notes_on_the_results": {"notes": ["DFT reaches this structure both by itself and after a learned potential has taken the relaxation's first steps. No distortion of lower symmetry was looked for, except any that an order of spins or orbitals brings, so the crystal may be unstable against one.", "Its volume ends 5% smaller than in the measured structure from which it began. The calculation leaves out thermal and zero-point expansion.", "The strongest bonds, judged by their lengths, form separate C₁₀H₁₆N₄Se₃ groups, and the shortest contact between those is H–H at 2.14 Å. Between atoms other than H it is C–C at 3.48 Å.", "No moments survive from a start with parallel spins.", "The band gap is indirect, from the zone-boundary point k = (0, 0, 0.5) to the zone-boundary point k = (0.5, 0, −0.5). The least direct gap lies at the zone-boundary point k = (0.5, 0, −0.5). Here k is in the reciprocal axes of the conventional cell."]}, "run_times": {"relaxation_and_ground_state": ["The learned potential PET-MAD, first guess at the structure, which DFT may not use (66 atoms): 30 s on 4 vCPUs (Intel Xeon).", "r²SCAN+rVV10 single point, 2 runs (66 atoms, 16 k-points, spin-polarised): 16 to 33 s each on 16 vCPUs.", "r²SCAN+rVV10 relaxation, 5 runs (66 atoms): from 9 s (16 k-points, 2 steps) to 45 s (12 k-points, 8 steps) on 16 vCPUs, summing to 2.6 min.", "r²SCAN+rVV10 single point with band energies, 3 runs (66 atoms, 16 k-points): from 28 s (bands at 10 k-points) to 60 s (bands at 56 k-points) on 16 vCPUs (Intel Xeon), summing to 2.0 min.", "Together these used 88 vCPU-minutes."]}}